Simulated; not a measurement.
{"material": "amorphous Tm₀.₉Y₀.₁O₁.₅ on GaN", "family": "amorphous insulators on GaN and silicon carbide", "design": {"channel": "GaN", "host": "Tm", "guest": "Y", "share": 0.1, "nitrogen": 0}, "what": "one cell of amorphous Tm₀.₉Y₀.₁O₁.₅", "formula": "Tm36Y4O60", "method": "Quenched from the melt with the learned potential PET-MAD, which also gave the vibrations, and relaxed with its cell in r²SCAN (our DFT code). The gap with vibrations is from one snapshot, so its difference from the gap at rest is noisy. A gap is at Γ. It passes over one filled level for every 20 anions, and up to as many empty ones that are spread over fewer than ten atoms. The optical permittivity is from r²SCAN in VASP.", "check_against_measurements": {"summary": "Barriers for holes were compared with 18 photoemission values from three groups, mostly of simple oxides on GaN. A change of insulator within one group's values was 0.63 eV off, against 1.03 eV for predicting no change, but among the metal oxides alone it was hardly better than predicting no change. Barriers for electrons failed the same check (1.6 eV off, no better than no change), and oxynitrides, the interface's own dipole and the other properties are unchecked.", "properties": {"barrier for holes": {"bar": "missed, with an error in a change of 0.63 eV, where 0.5 was allowed and predicting no change gives 1.03", "least_change_taken_as_resolved": "0.65 eV"}}, "failed": {"barrier for electrons": "an error in a change of 1.63 eV, against a bar of 0.50 and 1.60 for predicting no change"}}, "known_limit": "Against 12 measured cases on GaN and SiC, ten of this method's conduction edges were within about 0.8 eV, as often high as low. MgO's was about 3 eV too low, and that of an oxide of Al and Ti 1.5 eV too high. So a change in the barrier for electrons between insulators was no better than predicting none. Where our DFT code holds a lanthanide's 4f shell in the core, it uses pslibrary's PAW files with an added f projector. That projector was set by agreement with VASP, so a repeat in VASP isn't wholly independent.", "caveats": ["The learned potential treated Tm as Lu. DFT has Tm with its 4f shell in the core, so the edges leave out any 4f levels.", "By our own rule, a cell is partly crystallised if its cations' strongest Bragg peak is over half a perfect crystal's. Glassy ones have 0.15 to 0.4 of it, and some lie between.", "The hybrid's gaps of these glasses can miss those of real films by about 2 eV either way. Silica's is 9.9 eV against a measured 8.9 (Afanas'ev and Stesmans, 2000), and MgO's barriers on GaN are 2.3 eV for holes and 0.1 for electrons, against a measured 1.2 and 2.8 (Supardan and colleagues, 2019)."], "quench_ps": 13.8, "partly_crystallised": false, "density_g_cm3": 8.615, "optical_permittivity_zz": 3.759, "gap_ev": {"r2scan": 4.015, "hse06": 5.032, "dielectric_dependent_pbe0": 5.912, "dielectric_dependent_pbe0_with_vibrations": 5.797}, "cations": {"Tm": {"anions_around": 6.25, "median_bond_angstrom": 2.243}, "Y": {"anions_around": 5.75, "median_bond_angstrom": 2.296}}, "largest_force_left_ev_angstrom": 0.03, "structure_from_learned_potential": {"lattice_angstrom": [[11.255, 0.0, 0.0], [0.0, 11.255, 0.0], [0.0, 0.0, 11.255]], "sites_fractional": [["Tm", 0.3082, 0.2574, 0.8488], ["Tm", 0.9779, 0.7032, 0.6831], ["O", 0.5134, 0.933, 0.9908], ["Tm", 0.951, 0.0355, 0.2234], ["Tm", 0.6248, 0.2579, 0.7489], ["O", 0.0869, 0.5947, 0.546], ["Tm", 0.046, 0.3131, 0.7516], ["Tm", 0.5135, 0.7362, 0.0675], ["O", 0.4398, 0.341, 0.2078], ["O", 0.8936, 0.1072, 0.3975], ["Tm", 0.331, 0.491, 0.0987], ["O", 0.9798, 0.8769, 0.3372], ["Y", 0.2627, 0.7137, 0.8852], ["Tm", 0.1364, 0.7484, 0.4286], ["O", 0.2505, 0.8075, 0.2874], ["O", 0.2897, 0.8228, 0.04], ["O", 0.9995, 0.087, 0.6225], ["Tm", 0.676, 0.0129, 0.0449], ["O", 0.372, 0.1104, 0.2549], ["O", 0.6157, 0.6788, 0.9127], ["Tm", 0.5246, 0.1997, 0.3149], ["Tm", 0.8198, 0.4733, 0.7165], ["Y", 0.7778, 0.2611, 0.4792], ["O", 0.864, 0.2572, 0.802], ["O", 0.8389, 0.6103, 0.5842], ["O", 0.7816, 0.6064, 0.3506], ["O", 0.3416, 0.6033, 0.7308], ["O", 0.5517, 0.9019, 0.7157], ["Tm", 0.8063, 0.2924, 0.9774], ["O", 0.9098, 0.4481, 0.0279], ["Tm", 0.424, 0.7563, 0.6369], ["O", 0.9384, 0.7075, 0.0701], ["Tm", 0.5381, 0.4404, 0.5239], ["O", 0.3072, 0.0951, 0.9759], ["Tm", 0.4221, 0.7348, 0.3438], ["Tm", 0.3707, 0.9662, 0.1365], ["Tm", 0.698, 0.7881, 0.785], ["Tm", 0.5415, 0.2845, 0.0558], ["O", 0.9436, 0.3474, 0.5775], ["Tm", 0.3494, 0.2191, 0.5876], ["O", 0.0297, 0.6498, 0.2996], ["O", 0.0704, 0.8445, 0.5784], ["Tm", 0.5025, 0.5297, 0.8231], ["Tm", 0.2552, 0.5103, 0.5893], ["Tm", 0.7463, 0.5697, 0.9954], ["Tm", 0.2653, 0.2584, 0.2871], ["O", 0.6853, 0.4309, 0.8546], ["O", 0.2535, 0.1048, 0.7218], ["O", 0.4652, 0.1616, 0.7651], ["O", 0.9437, 0.3453, 0.3441], ["O", 0.4493, 0.6025, 0.1997], ["O", 0.6985, 0.3747, 0.6097], ["O", 0.4061, 0.6128, 0.9648], ["O", 0.8419, 0.6469, 0.8362], ["O", 0.8532, 0.8649, 0.6809], ["O", 0.1902, 0.4072, 0.1982], ["O", 0.4117, 0.3776, 0.953], ["Tm", 0.6021, 0.9824, 0.5479], ["Tm", 0.6859, 0.699, 0.4961], ["O", 0.2128, 0.1936, 0.4572], ["O", 0.6861, 0.6677, 0.1443], ["Tm", 0.6216, 0.5163, 0.2558], ["O", 0.3624, 0.3863, 0.4764], ["O", 0.6573, 0.1796, 0.9317], ["O", 0.2233, 0.344, 0.6892], ["O", 0.5902, 0.6473, 0.6672], ["Y", 0.0165, 0.342, 0.165], ["Y", 0.9436, 0.5242, 0.4293], ["O", 0.6365, 0.3509, 0.3781], ["O", 0.5497, 0.594, 0.4173], ["O", 0.9151, 0.1764, 0.0776], ["O", 0.0095, 0.4951, 0.7711], ["O", 0.1738, 0.6012, 0.0331], ["O", 0.4966, 0.8557, 0.2174], ["O", 0.3022, 0.8598, 0.7537], ["O", 0.6735, 0.4106, 0.094], ["O", 0.7412, 0.8766, 0.4555], ["O", 0.0669, 0.7563, 0.8489], ["Tm", 0.1158, 0.1079, 0.0098], ["Tm", 0.034, 0.2121, 0.4733], ["O", 0.4773, 0.3806, 0.697], ["O", 0.7266, 0.1197, 0.6257], ["O", 0.11, 0.1683, 0.2064], ["O", 0.8207, 0.9217, 0.1355], ["Tm", 0.9107, 0.9419, 0.5031], ["O", 0.6199, 0.1443, 0.1686], ["Tm", 0.8562, 0.0619, 0.7588], ["Tm", 0.8519, 0.7495, 0.2372], ["Tm", 0.0123, 0.5815, 0.9412], ["Tm", 0.9367, 0.8703, 0.9669], ["O", 0.0654, 0.9356, 0.0943], ["O", 0.5079, 0.1393, 0.4949], ["O", 0.0215, 0.0172, 0.8622], ["O", 0.1276, 0.2778, 0.9225], ["Tm", 0.4162, 0.9951, 0.8338], ["O", 0.5119, 0.8262, 0.4867], ["O", 0.3083, 0.6814, 0.4981], ["Tm", 0.1361, 0.7586, 0.1478], ["Tm", 0.1347, 0.9658, 0.7154], ["O", 0.7728, 0.9389, 0.8911]]}, "structure_after_r2scan": {"lattice_angstrom": [[11.452, -0.102, -0.449], [-0.102, 10.878, -0.243], [-0.449, -0.243, 11.47]], "sites_fractional": [["Tm", 0.3102, 0.2692, 0.825], ["Tm", 0.975, 0.7091, 0.6908], ["O", 0.5324, 0.9202, 0.9816], ["Tm", 0.9484, 0.0555, 0.2331], ["Tm", 0.624, 0.243, 0.7466], ["O", 0.0718, 0.6029, 0.558], ["Tm", 0.0364, 0.3013, 0.7705], ["Tm", 0.5361, 0.7394, 0.0701], ["O", 0.4677, 0.3655, 0.1836], ["O", 0.9035, 0.1222, 0.4132], ["Tm", 0.3431, 0.4963, 0.0845], ["O", 0.9723, 0.8707, 0.3563], ["Y", 0.2648, 0.7222, 0.8766], ["Tm", 0.1207, 0.7463, 0.4302], ["O", 0.2327, 0.7867, 0.2963], ["O", 0.2681, 0.8877, 0.0112], ["O", 0.0037, 0.1018, 0.6556], ["Tm", 0.6963, 0.0207, 0.0518], ["O", 0.3153, 0.1438, 0.194], ["O", 0.6201, 0.6719, 0.9071], ["Tm", 0.4983, 0.2162, 0.2972], ["Tm", 0.8102, 0.4648, 0.7222], ["Y", 0.7574, 0.2351, 0.4903], ["O", 0.8576, 0.2633, 0.8133], ["O", 0.8239, 0.6099, 0.5992], ["O", 0.7756, 0.6045, 0.3603], ["O", 0.3252, 0.586, 0.7233], ["O", 0.5573, 0.8689, 0.7138], ["Tm", 0.8088, 0.291, 0.9958], ["O", 0.9224, 0.4562, 0.0379], ["Tm", 0.4166, 0.7368, 0.6292], ["O", 0.9731, 0.7208, 0.0848], ["Tm", 0.5266, 0.4378, 0.5257], ["O", 0.3865, 0.1373, 0.9485], ["Tm", 0.4095, 0.7248, 0.3346], ["Tm", 0.4104, 0.9961, 0.1057], ["Tm", 0.7068, 0.7846, 0.7939], ["Tm", 0.5307, 0.2724, 0.0335], ["O", 0.9079, 0.3481, 0.5708], ["Tm", 0.3595, 0.1859, 0.5691], ["O", 0.0087, 0.614, 0.3113], ["O", 0.066, 0.8516, 0.5906], ["Tm", 0.4961, 0.5261, 0.8192], ["Tm", 0.2297, 0.4946, 0.5709], ["Tm", 0.7475, 0.5616, 0.9933], ["Tm", 0.2288, 0.2703, 0.309], ["O", 0.6771, 0.4277, 0.8502], ["O", 0.2759, 0.0983, 0.7222], ["O", 0.5008, 0.1013, 0.6888], ["O", 0.0725, 0.376, 0.3936], ["O", 0.4628, 0.6101, 0.1868], ["O", 0.6776, 0.3595, 0.6135], ["O", 0.41, 0.6344, 0.9575], ["O", 0.8459, 0.6479, 0.851], ["O", 0.8584, 0.868, 0.6932], ["O", 0.2225, 0.435, 0.2047], ["O", 0.4193, 0.3942, 0.9366], ["Tm", 0.5877, 0.9799, 0.5566], ["Tm", 0.677, 0.6944, 0.494], ["O", 0.2051, 0.1459, 0.4483], ["O", 0.6988, 0.6607, 0.1436], ["Tm", 0.6171, 0.5029, 0.2492], ["O", 0.3568, 0.3542, 0.4584], ["O", 0.6559, 0.1737, 0.9252], ["O", 0.1792, 0.3217, 0.6555], ["O", 0.5656, 0.6065, 0.6505], ["Y", 0.0448, 0.4417, 0.2053], ["Y", 0.9262, 0.5124, 0.4569], ["O", 0.6356, 0.3413, 0.375], ["O", 0.541, 0.5797, 0.4056], ["O", 0.8385, 0.1516, 0.1094], ["O", 0.0025, 0.4919, 0.7758], ["O", 0.1884, 0.6177, 0.0284], ["O", 0.47, 0.8556, 0.2112], ["O", 0.3089, 0.8534, 0.7462], ["O", 0.6843, 0.4004, 0.088], ["O", 0.7323, 0.8802, 0.4717], ["O", 0.0696, 0.7676, 0.8555], ["Tm", 0.1573, 0.1267, 0.0456], ["Tm", 0.0541, 0.2227, 0.5108], ["O", 0.4513, 0.344, 0.696], ["O", 0.7341, 0.1065, 0.6307], ["O", 0.0734, 0.2198, 0.1849], ["O", 0.8287, 0.9111, 0.1435], ["Tm", 0.9053, 0.9486, 0.514], ["O", 0.5681, 0.1216, 0.1563], ["Tm", 0.8615, 0.0589, 0.7732], ["Tm", 0.8641, 0.7395, 0.2405], ["Tm", 0.0168, 0.5884, 0.9433], ["Tm", 0.9468, 0.8839, 0.9816], ["O", 0.0676, 0.9689, 0.1175], ["O", 0.506, 0.1284, 0.4609], ["O", 0.0316, 0.0338, 0.8857], ["O", 0.1556, 0.2779, 0.9183], ["Tm", 0.4381, 0.9905, 0.8173], ["O", 0.4992, 0.8142, 0.4856], ["O", 0.2961, 0.6565, 0.4874], ["Tm", 0.1605, 0.7943, 0.1303], ["Tm", 0.1375, 0.9711, 0.7369], ["O", 0.7816, 0.9401, 0.9]]}, "run_times": ["r²SCAN and HSE06 on the channel's crystal in our DFT code (4 atoms): 11 s on 16 vCPUs (Intel Xeon).", "melt, quench and vibrations of the glass with PET-MAD, 6 runs (100 atoms): 1,523 to 2,449 s each on 4 vCPUs (AMD EPYC).", "r²SCAN relaxation of the glass in our DFT code, 6 runs (100 atoms): 182 to 982 s each on 16 vCPUs (AMD EPYC, Intel Xeon).", "levels of the glass in our DFT code, once with HSE06 and twice with dielectric-dependent PBE0, 6 runs (100 atoms): 306 to 554 s each on 16 vCPUs (AMD EPYC, Intel Xeon).", "melt and quench of the insulator on the channel with PET-MAD, 10 runs (277 atoms): 786 to 2,407 s each on 16 vCPUs (AMD EPYC, Intel Xeon).", "r²SCAN relaxation of the stack in our DFT code, 10 runs (367 atoms): 420 to 1,184 s each on 16 vCPUs (AMD EPYC, Intel Xeon)."]}